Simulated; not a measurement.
{"formula": "Tl2HgSnS4", "space_group": "I-42m", "property": "spin–orbit splittings at the band edges", "method": {"name": "r²SCAN with spin–orbit coupling", "program": "dft", "known_error": "In our tests on 11 semiconductors with no atom heavier than tellurium, r²SCAN's split-off energies were typically 5% under the measured ones (in Carrier and Wei, arXiv:cond-mat/0403409), while its gaps are usually too narrow, and its spin splittings have had only one test against measurement (Sakano et al., arXiv:1205.3005)."}, "notes": ["The bands, and so the gap, were made self-consistent with spin–orbit coupling, with no atom moved.", "Coordinates of k are in the reciprocal axes of the conventional cell.", "The remaining notes are on the crystal's structure and ground state.", "The gap in r²SCAN+rVV10 is typically 20 to 30% too narrow, by our tests.", "With spin–orbit coupling a gap in r²SCAN+rVV10 is usually too narrow, so it needn't be nearer the real one than the gap without."], "structure": {"cell": {"a": 7.768, "c": 6.754}, "sites": [["Tl", "4c", 0, 0.5, 0], ["Hg", "2a", 0, 0, 0], ["Sn", "2b", 0, 0, 0.5], ["S", "8i", 0.1694, 0.1694, 0.2716]], "relaxed_in": "r²SCAN+rVV10", "starting_structure": "a calculated one, made by putting other elements into a structure from the Materials Project or the Crystallography Open Database and relaxing it with the learned potential PET-OMat"}, "values": {"r²SCAN_gap_without_the_coupling_eV": 1.26, "r²SCAN_gap_with_the_coupling_eV": 1.02, "valence_top_at": "zone-boundary point k = (1, 0, 0)", "conduction_bottom_at": "zone-boundary point k = (1, 0, 0)", "valence_spin_splitting_meV": 0, "valence_spin_splitting_coefficient_α_eV_Å": "under 0.05", "conduction_spin_splitting_meV": 0, "conduction_spin_splitting_coefficient_α_eV_Å": 0.12}, "ground_state": {"method": "r²SCAN+rVV10", "program": "dft", "energy_above_hull_meV_per_atom": 15, "magnetic_order": "none"}, "notes_on_the_results": {"notes": ["Without the coupling, neither edge is a threefold level that lies clear of the other bands, so no split-off energy is given.", "Spins at the valence edge: the band's two branches lie within 1 meV of each other. Near the zone-boundary point k = (1, 0, 0) they have no splitting that is linear in k, or one with a coefficient under 0.05 eV Å. The fit gives about 0.041, which is too small to be resolved here.", "Spins at the conduction edge: the band's two branches lie within 1 meV of each other. Near the zone-boundary point k = (1, 0, 0) they part by 2αk, with a linear coefficient α of 0.12 eV Å across [0 0 1] and next to nothing along it. The spins turn the opposite way to k as k goes round the point, in Dresselhaus's pattern. Their component along any one axis makes up at most 50% of their squared length, with each direction of k weighted by its splitting squared. Rashba's pattern makes up 0% of the spins' squared length, with the same weights."]}, "run_times": {"this_property": ["r²SCAN single point, 2 runs (8 atoms): 6 s (45 k-points) and 12 s (192 k-points) on 4 vCPUs (Intel Xeon).", "r²SCAN single point with band energies, 2 runs (8 atoms, 45 k-points): 9 s (bands at 10 k-points) and 13 s (bands at 36 k-points) on 4 vCPUs (Intel Xeon).", "r²SCAN+SOC single point with band energies (8 atoms, 45 k-points, with a search for the band edges over many further k-points): 15 s on 16 vCPUs (AMD EPYC).", "Together these used 6.7 vCPU-minutes."]}}